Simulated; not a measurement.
{"formula": "HfZrO4", "space_group": "P2_1", "property": "a dopant's or impurity's charge states, levels and formation energy", "of": {"defect": "Al on Hf's site"}, "series": ["Guests on Hf's site in HfZrO4 (P2_1)", "Al on Hf's site in different crystals"], "results": {"r²SCAN": {"method": {"name": "r²SCAN supercell at one k-point, searched from several starting structures in PBEsol, corrected for its size, and set against HSE06's band edges, with the energies of the states that are stable or nearly so from a larger supercell of 192 atoms", "program": "VASP 6.6.1 for the supercells and the alignment of the band edges, and our DFT code for the host's permittivities, gap in HSE06 and competing phases, with our own scripts for the search, the relaxations and the size correction", "known_error": "As it's run here, 23 levels of single acceptors were 0.20 eV from measured ones on average, or 48% of their mean depth, and mostly too deep. It gave no value for 1 more, which may be the harder ones. The tests of the method as it's run here weren't blind: the calculation, and our rules for which values count, were refined after results on those cases had been seen, though nothing was fitted to them. With earlier builds and no larger supercell, a blind test missed our pass mark on 15 acceptors, whose depths were 0.20 eV from measured ones on average (75% of the mean depth), and mostly too large. Formation energies were checked only for 8 interstitial 3d metals in Si, and were 0.43 eV (16%) from measured ones on average, and mostly too low.", "formation_energies": "They are VASP's, all lowered by 0.17 eV, which is our DFT code's difference from it on single points at a charge of −1, each with its own elements. That is because VASP's PAW files here are lighter."}, "values": {"host_band_gap_in_HSE06_eV": 5.71, "stable_charges": [1, -1], "further_charges_may_be_stable": true, "transition_levels": [{"charges": "+1/-1", "above_valence_band_eV": 1.16, "below_conduction_band_eV": 4.54}], "formation_energy_with_fermi_level_at_valence_band_top_eV": {"+1": 1.42, "0": 2.65, "-1": 3.75}, "formation_energy_with_fermi_level_in_mid_gap_eV": 0.89, "growth_for_these_energies": {"favours_the_defect": "most", "chemical_potentials_from_elements_at_0_K_eV": {"Al": -6.62, "Hf": -9.21}, "in_equilibrium_with": ["the phases into which the crystal would decompose, in its place", "O₂ gas at 1000 K and 1 bar", "solid Al₂O₃ from the Materials Project", "solid HfO₂ from the Materials Project"]}, "capture_of_a_carrier": {"charge_before": 0, "captures": "electron", "zero_phonon_line_eV": 4.61, "relaxation_energy_eV": 1.31, "mean_phonon_energy_meV": 54, "huang_rhys_factor": 24.4, "classical_barrier_to_nonradiative_capture_eV": 2.07, "emission_peak_if_radiative_eV": 3.29, "emission_width_at_300_K_eV": 0.71}}, "bader_charges": {"method": "Bader's partition of r²SCAN's density in our DFT code, on VASP's structures and spins, in units of e. They are usually much smaller than formal charges.", "by_the_cell's_charge": {"+1": {"guest": 2.6, "atom_that_it_replaces": 2.74, "nearest_neighbours": [{"element": "O", "count": 6, "mean_charge": -1.24, "in_the_perfect_crystal": -1.36}]}, "−1": {"guest": 2.59, "atom_that_it_replaces": 2.74, "nearest_neighbours": [{"element": "O", "count": 6, "mean_charge": -1.44, "in_the_perfect_crystal": -1.36}]}}}, "second_code": {"method": "Our DFT code repeated the stable states in r²SCAN as single points on VASP's structures and spins, with its own PAW files and its own energies of the elements. It then searched each for a lower electronic state, with the spin free and the atoms held. The structures, the band edges, any change in a larger supercell and any hydrogen-like estimate are taken from the first calculation, so those aren't checked.", "levels_above_valence_band": {"(+1/−1)": {"VASP_eV": 1.16, "dft_eV": 1.19, "difference_as_percent_of_the_gap": 0.4}}, "formation_energy_from_the_elements_in_mid_gap": {"VASP_eV": 3.65, "dft_eV": 3.48, "difference_as_percent": -4.6}, "search_by_charge": {"+1": "It found no state more than 0.05 eV lower.", "−1": "It found no state more than 0.05 eV lower."}}, "g0w0": {"method": "Our DFT code ran G₀W₀ from r²SCAN, without spin–orbit coupling, on the host's own cell, with a k-mesh of 3×3×3, and on the defect's closed shells, with the supercell's 96 sites and one k-point. A closed shell's quasiparticle gives the level with the atoms held, and our own code corrects that for the cell's size, taking its charge as a point. VASP's energy of the relaxation that follows is added where an electron leaves, and subtracted where one arrives. A level that takes several electrons at once is the mean of its steps. These levels weren't converged in the cell's size or checked against measurements, and a d or f level can depend strongly on the functional from which G₀W₀ starts.", "host's_gap_eV": 6.01, "levels": {"(+1/−1)": {"r²SCAN's_level_as_percent_of_HSE06's_gap": 20, "no_value_in_G₀W₀": "Some of the charge went to a band."}}}}, "HSE06": {"method": {"name": "HSE06 supercell at one k-point, with the atoms relaxed from where r²SCAN left them after a search in PBEsol, and corrected for its size, with r²SCAN's changes of energy in a larger supercell of 192 atoms", "program": "Our DFT code, after the semilocal runs in VASP 6.6.1, with our own scripts for the search, the relaxations and the size correction", "known_error": "As it's run here, 22 levels of single acceptors were 0.12 eV from measured ones on average, or 29% of their mean depth. It gave no value for 2 more, which may be the harder ones. The tests of the method as it's run here weren't blind: the calculation, and our rules for which values count, were refined after results on those cases had been seen, though nothing was fitted to them."}, "values": {"host_band_gap_eV": 5.74, "stable_charges": [1, -1], "transition_levels": [{"charges": "+1/-1", "above_valence_band_eV": 1.34, "below_conduction_band_eV": 4.4}], "further_charges_may_be_stable": true}}, "DD-RSH-CAM": {"method": {"name": "DD-RSH-CAM supercell at one k-point, with the atoms relaxed from where r²SCAN left them after a search in PBEsol, and corrected for its size, with r²SCAN's changes of energy in a larger supercell of 192 atoms", "program": "Our DFT code, after the semilocal runs in VASP 6.6.1, with our own scripts for the search, the relaxations and the size correction", "known_error": "As it's run here, 20 levels of single acceptors were 0.53 eV from measured ones on average, or 122% of their mean depth, and mostly too deep. We count that as a miss. It gave no value for 4 more, which may be the harder ones. The tests of the method as it's run here weren't blind: the calculation, and our rules for which values count, were refined after results on those cases had been seen, though nothing was fitted to them."}, "values": {"host_band_gap_eV": 6.72, "stable_charges": [1, -1], "transition_levels": [{"charges": "+1/-1", "above_valence_band_eV": 2.08, "below_conduction_band_eV": 4.64}], "further_charges_may_be_stable": true}}}, "formation_energy_from_the_elements_in_mid_gap": {"about": "The guest comes from its element at 0 K, and any atom that it replaces returns to its own, so no compound limits their chemical potentials. The Fermi level is in the middle of HSE06's gap, and each method has its own lowest charge there. The elements have r²SCAN's structures and magnetic orders in each method, but for weak moments and moves worth under 0.05 eV, and any change that r²SCAN found in a larger supercell is added in each. Unless it's noted otherwise, the r²SCAN and rev-vdW-DF2 values are VASP's, shifted by our DFT code's difference from it on single points in r²SCAN. The HSE06 value comes from the same code and supercells as its levels, with no dispersion forces. The rev-vdW-DF2 value comes from single points in VASP on r²SCAN's structures and spins, at each charge within 0.5 eV of the lowest in r²SCAN. HSE06's and rev-vdW-DF2's formation energies haven't been checked against measurements. HSE06's value rests on elemental Hf, and a hybrid is poorly suited to a metal with partly filled d bands.", "r²SCAN": {"program": "VASP, shifted towards our DFT code", "charge": -1, "energy_eV": 3.48}, "HSE06": {"program": "our DFT code", "charge": -1, "energy_eV": 3.52, "by_charge_with_fermi_level_at_valence_band_top_eV": {"+1": 3.71, "−1": 6.39}}, "rev-vdW-DF2": {"program": "VASP, shifted towards our DFT code", "charge": -1, "energy_eV": 3.13}, "agreement": {"on_the_sign": "they agree", "spread_eV": 0.39, "spread_as_percent_of_the_mean_size": 12}}, "explaining_quantities": {"about": "These are for the first supercell, and the charges that came out stable, except those whose energy is only an estimate. Each functional relaxes from the last one's structure, and stops once it's predicted to gain under 8 meV more (16 in r²SCAN, after its first step), so distances may be a few hundredths of an Å off its own minimum, or still the last one's. One k-point can split bonds that should be equal, by as much as 6% for a soft centre in a narrow gap, and so a splitting of that size doesn't show a real distortion. A guest's move off its site may be false too. Orbitals are Kohn–Sham ones at the supercell's one k-point, which misses the band edges, and count from that functional's own valence-band top with no correction for the cell's charge, so they aren't transition levels. The nearest atoms needn't all be bonded.", "host_band_edges_on_r²SCAN's_structure_with_the_mean_potentials_aligned": {"r²SCAN": {"valence_band_top_eV": 0.0, "conduction_band_bottom_eV": 4.57}, "HSE06": {"valence_band_top_eV": -0.73, "conduction_band_bottom_eV": 4.98}}, "host_static_permittivity_in_r²SCAN_principal_values": [20.5, 24.6, 25.8], "r²SCAN": {"moments_and_shares": "within VASP's atomic spheres", "nearest_atoms_of_the_replaced_atom_Å": {"O": [2.03, 2.11, 2.13, 2.13, 2.14, 2.23, 2.25]}, "by_charge": {"+1": {"no_atom_moved_in_this_functional": true, "nearest_atoms_Å": {"O": [1.84, 1.87, 1.88, 1.94, 2.02, 2.21, 2.72]}, "guest_off_its_site_Å": 0.43, "largest_move_of_a_host_atom_Å": 0.96, "the_cell's_moment_μB": 0, "highest_filled_orbital": {"eV": -0.04, "percent_on_the_guest": 0}, "lowest_empty_orbital": {"eV": 3.46, "percent_on_the_guest": 0}}, "-1": {"no_atom_moved_in_this_functional": true, "nearest_atoms_Å": {"O": [1.91, 1.92, 1.97, 2.0, 2.1, 2.14, 2.83]}, "guest_off_its_site_Å": 0.28, "largest_move_of_a_host_atom_Å": 0.32, "the_cell's_moment_μB": 0, "highest_filled_orbital": {"eV": 0.0, "percent_on_the_guest": 0}, "lowest_empty_orbital": {"eV": 4.61, "percent_on_the_guest": 0}}}}, "HSE06": {"moments_and_shares": "Hirshfeld's and Voronoi's, in our DFT code", "nearest_atoms_of_the_replaced_atom_Å": {"O": [2.04, 2.12, 2.14, 2.14, 2.14, 2.23, 2.26]}, "by_charge": {"+1": {"nearest_atoms_Å": {"O": [1.85, 1.87, 1.92, 2.0, 2.21, 2.76]}, "guest_off_its_site_Å": 0.45, "largest_move_of_a_host_atom_Å": 1.01, "the_cell's_moment_μB": 0, "highest_filled_orbital": {"eV": -0.06, "percent_on_the_guest": 0}, "lowest_empty_orbital": {"eV": 5.37, "percent_on_the_guest": 1}}, "-1": {"nearest_atoms_Å": {"O": [1.9, 1.92, 1.97, 2.0, 2.1, 2.13, 2.85]}, "guest_off_its_site_Å": 0.27, "largest_move_of_a_host_atom_Å": 0.32, "the_cell's_moment_μB": 0, "highest_filled_orbital": {"eV": -0.04, "percent_on_the_guest": 0}, "lowest_empty_orbital": {"eV": 5.79, "percent_on_the_guest": 0}}}}, "DD-RSH-CAM": {"moments_and_shares": "Hirshfeld's and Voronoi's, in our DFT code", "nearest_atoms_of_the_replaced_atom_Å": {"O": [2.04, 2.11, 2.12, 2.12, 2.15, 2.24, 2.3]}, "by_charge": {"+1": {"nearest_atoms_Å": {"O": [1.84, 1.86, 1.9, 1.99, 2.24, 2.82]}, "guest_off_its_site_Å": 0.47, "largest_move_of_a_host_atom_Å": 1.06, "the_cell's_moment_μB": 0, "highest_filled_orbital": {"eV": -0.05, "percent_on_the_guest": 0}, "lowest_empty_orbital": {"eV": 6.48, "percent_on_the_guest": 1}}, "-1": {"nearest_atoms_Å": {"O": [1.87, 1.92, 1.97, 1.99, 2.09, 2.1, 2.9]}, "guest_off_its_site_Å": 0.27, "largest_move_of_a_host_atom_Å": 0.34, "the_cell's_moment_μB": 0, "highest_filled_orbital": {"eV": -0.01, "percent_on_the_guest": 0}, "lowest_empty_orbital": {"eV": 6.81, "percent_on_the_guest": 0}}}}}, "structure": {"host": {"relaxed_in": "r²SCAN", "relaxed_by": "our DFT code", "cell": {"a": 5.051, "b": 5.078, "c": 5.266, "beta": 90.03}, "sites": [["Hf", "2a", 0.2324, 0, 0.032], ["Zr", "2a", 0.234, 0.501, 0.4687], ["O", "2a", 0.0368, 0.2497, 0.7328], ["O", "2a", 0.0386, 0.7501, 0.7708], ["O", "2a", 0.428, 0.1385, 0.3663], ["O", "2a", 0.4337, 0.6431, 0.1328]], "starting_structure": "an ordered model of a disordered alloy, made by putting other elements into a structure from the Materials Project or the Crystallography Open Database and relaxing it with the learned potential PET-OMat"}, "defect_in_r²SCAN": {"supercell_vectors_Å": [[-0.005, 0.0, 10.532], [10.099, 0.0, 5.265], [-0.002, 10.155, 5.266]], "the_16_nearest_atoms_from_the_guest_by_charge_Å": {"+1": [["O", -0.77, -0.84, -1.44], ["O", -1.14, -0.97, 1.12], ["O", 1.49, 1.15, -0.17], ["O", 1.19, -1.48, 0.39], ["O", -1.08, 1.51, 0.79], ["O", 1.36, 1.12, 1.34], ["O", -0.92, 1.71, -1.91], ["Hf", -2.14, -2.21, -0.5], ["Zr", 0.24, -2.24, 2.16], ["O", 1.9, -1.41, -2.2], ["Zr", -2.16, 0.34, 2.45], ["O", -3.17, 1.06, -1.05], ["Hf", -2.1, 2.83, -0.52], ["Zr", -2.14, 0.35, -2.83], ["Zr", 0.16, 2.92, 2.09], ["Hf", 2.88, -2.21, -0.49]], "-1": [["O", 0.93, -1.62, 0.4], ["O", 1.39, 0.87, -1.0], ["O", 0.85, 0.84, 1.57], ["O", -1.04, -0.94, -1.42], ["O", -1.42, -1.08, 1.1], ["O", -1.43, 1.4, 0.76], ["O", -1.33, 1.61, -1.92], ["Zr", -0.11, -2.36, 2.17], ["O", 1.61, -1.69, -2.24], ["Hf", -2.43, -2.28, -0.47], ["Zr", -0.14, 2.68, 2.08], ["Zr", -2.48, 0.19, 2.42], ["Hf", 2.58, -2.38, -0.47], ["Zr", 2.55, 0.18, 2.46], ["O", 0.89, 3.51, 0.37], ["Hf", 2.5, 2.66, -0.5]]}}}, "notes": {"on all the methods": ["Charges from +1 to −1 were calculated, in a supercell of 96 atoms whose images lie 10.5 Å apart. There, at one mean-value k-point, away from Γ, VASP relaxed 47 defect structures with PBEsol, and then, with r²SCAN, the best at each charge that the defect held. A relaxation stops, often at its first step in the second functional, once it is predicted to gain under 4 meV more in the first or 8 meV in the second (16 after its first step), and that gain is counted. One that runs out of steps may have up to 50 meV left. The size correction (after Kumagai and Oba) uses a static permittivity of 20 to 26 by axis. Of the structures in PBEsol, 20 began from random distortions, at charges of +1, 0 and −1, and nine of these came to no usable end. Where PBEsol left other forms near the best there, the lowest few were relaxed in r²SCAN too. That stage found no clearly lower state that is counted. Since the first supercell's size can decide between close structures, one more of them, at a charge of −1, was relaxed in r²SCAN in a larger one too. No clearly lower state came of that.", "This Al has no valence electron left to give once the defect's charge is −1, so at +1 the further holes are on the host's atoms.", "Only the nearest neighbours are listed, so longer bonds may be left out.", "Every value leaves out spin–orbit coupling, which in r²SCAN narrows the host's gap by 0.03 eV (1%).", "The host was relaxed with its symmetry kept. On a coarser k-mesh that both codes took, VASP's gap with the supercell's PAW files differs from our DFT code's in HSE06 by −0.027 eV (−0.5%), and in DD-RSH-CAM by −0.045 eV (−0.7%). The conduction-band bottom is set by our DFT code's gap, so depths below it from VASP's cells would change by as much against VASP's own.", "DD-RSH-CAM's share of exact exchange comes from the electronic permittivity in r²SCAN, and wasn't made self-consistent. Fitted to the screening in the random-phase approximation on r²SCAN's bands, its inverse range is 1.51 Å⁻¹.", "The search can still miss a lower structure. In 91 settled defects of a random sample, twelve further random starting structures at each charge that they held lowered the least energy at some Fermi level by over 0.1 eV in 11, in r²SCAN's first supercell. The median of those falls was 0.4 eV (17% of the gap), and the largest 1.9 eV. Counting unstable charges too, 27 of 424 states fell by over 0.1 eV. This record's values include no such further random structures.", "To scale any error here, 0.1 eV is 1.8% of this crystal's gap in HSE06. The tests and other runs of ours that the methods' notes cite mostly used earlier builds of the programs."], "on r²SCAN": ["Aligned by the mean electrostatic potential, HSE06's valence-band top lies 0.73 eV below r²SCAN's, and its conduction-band bottom 0.41 eV above r²SCAN's, whose gap is 4.57 eV with the supercell's settings. Unless it is said below, a deep level stays put while those edges move, so its depth changes by that edge's shift.", "With r²SCAN, VASP also relaxed the states that are stable or nearly so in a larger supercell, of 192 atoms whose images lie 14.3 Å apart, and corrected them likewise. That changed their energies by 0.00 eV at +1, +0.03 eV at 0 and +0.03 eV at −1. The results include those changes, while the structures and the relaxation that follows a capture are the first cell's. Any other charge takes the change of the nearest one that was repeated. Counting from the valence-band top, the first cell alone gave (+1/−1) at 1.15 eV.", "The level (+1/−1) takes more than one electron at once, but there the charge 0 lies 0.06 eV higher, so near that a negative U isn't shown.", "At a charge of −1, it has 6 O at 1.91 to 2.14 Å, where Hf had 7 O at 2.03 to 2.25 Å (of which 1 O is now 2.83 Å away), and lies 0.3 Å off the site. At a charge of +1, it has 6 O at 1.84 to 2.21 Å, where Hf had 7 O at 2.03 to 2.25 Å (of which 1 O is now 2.72 Å away), and lies 0.4 Å off the site, and one O atom has moved 1.0 Å off its site, and two O have formed a bond of 1.52 Å.", "These energies put the crystal 19 meV per atom above its competing phases of other formulas, which is within the functional's error, so it is taken as level with them, which narrows the chemical potentials' range or fixes them.", "At a charge of 0 the defect can capture an electron from the conduction-band bottom, which frees 4.61 eV. The atoms then move, by 2.7 amu^½ Å in mass-weighted distance, and give 1.31 eV to phonons, so the emission peaks at 3.29 eV. Of that relaxation, 0.32 eV is the correction for the cell's size, mostly for the ions' polarisation beyond it. The motion and its forces are only those within the cell. By the forces that set off that motion, the phonons' mean energy is 54 meV, and so the Huang–Rhys factor is 24. That makes the band 0.63 eV wide at half its height in the cold, and 0.71 eV at 300 K. The two states' parabolas cross 2.1 eV up, which is the classical barrier to capture without light. Any error in HSE06's gap passes into these energies. This capture is at the level (0/−1), 1.10 eV above the valence-band top and 4.61 eV below the conduction-band bottom. That isn't among the levels above, since the state at a charge of 0 misses being stable by 0.06 eV where it comes nearest. In that state, with one unpaired electron and 64% of the atoms' spin on one O, it has 6 O at 1.92 to 2.03 Å, where Hf had 7 O at 2.03 to 2.25 Å (of which 1 O is now 2.83 Å away), and lies 0.3 Å off the site. Stiff modes rule the phonons' mean energy, so the Huang–Rhys factor is a lower bound. The electron is taken from its band's edge, though by this method it first traps itself in this crystal, by 0.38 eV, which would lower the zero-phonon line by as much. In our tests of an earlier version of this method in GaN, emission peaks were 0.15 to 0.9 eV too low, or 4 to 26% of its gap.", "O₂ is taken as no richer than at 1000 K and 1 bar, and all else is at 0 K. With the Fermi level less than 1.96 eV below the conduction-band bottom its energy is below zero, so it would form until it had pushed the Fermi level back.", "HSE06 often makes so wide a gap too narrow, by a few tenths of an eV or, in the widest, by over 2 eV, so levels may lie further from one edge or both than is given, and one just inside the true gap may be missed. The edges' error also passes into the formation energies of charged states, and of those with a shallow or localised carrier.", "The chemical potentials rest on energies at 0 K in r²SCAN, by our DFT code, of the elements, the host and any competing phases, each relaxed within its symmetry and searched for lower magnetic states in small cells. Those phases were picked from lists of known and predicted crystals by earlier calculations and learned potentials' estimates, so one may have been missed. Unmeasured cells that seem to be only the host with a little of the guest weren't counted.", "Between the charges +1 and −1 this Al's Bader charge changes by only 0.01 e, so the carriers that make that difference probably lie mostly on the host's atoms."], "on HSE06": ["Our DFT code then relaxed the perfect cell and three of the defect's structures in HSE06, on the same lattice. The perfect cell's atoms moved by up to 0.02 Å, which gained 0.13 eV, and the defect's structures were given the same moves beforehand. The valence-band top and the gap of 5.74 eV are HSE06's by our DFT code for the crystal's own cell, whose atoms were relaxed likewise, but on a k-mesh and with its symmetry kept. That widened the gap by 0.03 eV.", "At each structure's end our DFT code searched for a lower electronic state, with the net spin free. The atoms were held in that search, so it can miss a state that is lower only once they have moved. For the states that count it found none more than 0.03 eV lower.", "With r²SCAN, VASP also relaxed the states that are stable or nearly so in a larger supercell, of 192 atoms whose images lie 14.3 Å apart, and corrected them likewise. That changed their energies by 0.00 eV at +1, +0.03 eV at 0 and +0.03 eV at −1. HSE06 wasn't run in that cell, and its energies at those charges are given the same changes. Any other charge takes the change of the nearest one that was repeated.", "As the Fermi level rises through the gap, the defect's charge goes from +1 to −1. (+1/−1) lies 1.34 eV above the valence-band top and 4.40 eV below the conduction-band bottom. It takes more than one electron at once (negative U), and there the charge 0 lies 0.29 eV higher.", "Counting from the valence-band top, the study from r²SCAN's energies, in HSE06's gap of 5.71 eV on r²SCAN's structure, has (+1/−1) at 1.16 eV.", "At a charge of −1, it has 6 O at 1.90 to 2.13 Å, where Hf had 7 O at 2.04 to 2.26 Å (of which 1 O is now 2.85 Å away), and lies 0.3 Å off the site.", "The defect's own relaxation in HSE06 gained 0.08 eV at +1, 0.03 eV at 0 and 0.02 eV at −1.", "The following capture's numbers are only for information, and aren't settled, since one of its two states isn't counted as stable. At a charge of 0 the defect can capture an electron from the conduction-band bottom, which frees 4.69 eV. The atoms then move, by 3.1 amu^½ Å in mass-weighted distance, and give 1.50 eV to phonons, so the emission peaks at 3.19 eV. Of that relaxation, 0.35 eV is the correction for the cell's size, mostly for the ions' polarisation beyond it. The motion and its forces are only those within the cell. By the forces that set off that motion, the phonons' mean energy is 53 meV, and so the Huang–Rhys factor is 28. That makes the band 0.67 eV wide at half its height in the cold, and 0.76 eV at 300 K. The two states' parabolas cross 1.7 eV up, which is the classical barrier to capture without light. Any error in HSE06's gap passes into these energies. This capture is at the level (0/−1), 1.05 eV above the valence-band top and 4.69 eV below the conduction-band bottom. That isn't among the levels above, since the state at a charge of 0 misses being stable by 0.29 eV where it comes nearest. In that state, with one unpaired electron and 76% of the atoms' spin on one O, it has 6 O at 1.92 to 2.02 Å, where Hf had 7 O at 2.04 to 2.26 Å (of which 1 O is now 2.86 Å away), and lies 0.3 Å off the site.", "HSE06 often makes so wide a gap too narrow, by a few tenths of an eV or, in the widest, by over 2 eV, so levels may lie further from one edge or both than is given, and one just inside the true gap may be missed.", "The search didn't go past a charge of +1, at which two O are bonded to each other. Such a state can often take a further hole, so a higher charge may be stable."], "on DD-RSH-CAM": ["Our DFT code then relaxed the perfect cell and three of the defect's structures in DD-RSH-CAM, on the same lattice. The perfect cell's atoms moved by up to 0.06 Å, which gained 0.25 eV, and the defect's structures were given the same moves beforehand. The valence-band top and the gap of 6.72 eV are DD-RSH-CAM's by our DFT code for the crystal's own cell, whose atoms were relaxed likewise, but on a k-mesh and with its symmetry kept. That widened the gap by 0.06 eV. DD-RSH-CAM's share of exact exchange falls from 100% at short range to 20% at long range, which is the inverse of the crystal's electronic permittivity, and is half way between at 0.3 Å. Where a band edge is made of d levels whose shell isn't full, DD-RSH-CAM's gap can be far too wide: by 1 to 3 eV in the monoxides from MnO to NiO (Liu et al., 2020, J. Phys.: Condens. Matter 32, 015502). In our tests it is 0.7 eV too wide in TiO₂, whose shell is empty, and in LiCoO₂, whose cobalt has no moment, it is 6.5 eV where HSE06 gives 4.2.", "At each structure's end our DFT code searched for a lower electronic state, with the net spin free. The atoms were held in that search, so it can miss a state that is lower only once they have moved. For the states that count it found none more than 0.03 eV lower.", "With r²SCAN, VASP also relaxed the states that are stable or nearly so in a larger supercell, of 192 atoms whose images lie 14.3 Å apart, and corrected them likewise. That changed their energies by 0.00 eV at +1, +0.03 eV at 0 and +0.03 eV at −1. DD-RSH-CAM wasn't run in that cell, and its energies at those charges are given the same changes. Any other charge takes the change of the nearest one that was repeated.", "As the Fermi level rises through the gap, the defect's charge goes from +1 to −1. (+1/−1) lies 2.08 eV above the valence-band top and 4.64 eV below the conduction-band bottom. It takes more than one electron at once (negative U), and there the charge 0 lies 0.14 eV higher.", "Counting from the valence-band top, the study from r²SCAN's energies, in HSE06's gap of 5.7 eV, has (+1/−1) at 1.16 eV. That puts (+1/−1) 4.54 eV below HSE06's conduction-band bottom.", "At a charge of −1, it has 6 O at 1.87 to 2.10 Å, where Hf had 7 O at 2.04 to 2.30 Å (of which 1 O is now 2.90 Å away), and lies 0.3 Å off the site.", "The defect's own relaxation in DD-RSH-CAM gained 0.13 eV at +1, 0.09 eV at 0 and 0.03 eV at −1.", "The following capture's numbers are only for information, and aren't settled, since one of its two states isn't counted as stable. At a charge of 0 the defect can capture an electron from the conduction-band bottom, which frees 4.79 eV. The atoms then move, by 3.4 amu^½ Å in mass-weighted distance, and give 1.61 eV to phonons, so the emission peaks at 3.17 eV. Of that relaxation, 0.35 eV is the correction for the cell's size, mostly for the ions' polarisation beyond it. The motion and its forces are only those within the cell. By the forces that set off that motion, the phonons' mean energy is 52 meV, and so the Huang–Rhys factor is 31. That makes the band 0.68 eV wide at half its height in the cold, and 0.78 eV at 300 K. The two states' parabolas cross 1.6 eV up, which is the classical barrier to capture without light. Any error in DD-RSH-CAM's gap passes into these energies. This capture is at the level (0/−1), 1.93 eV above the valence-band top and 4.79 eV below the conduction-band bottom. That isn't among the levels above, since the state at a charge of 0 misses being stable by 0.14 eV where it comes nearest. In that state, with one unpaired electron and 84% of the atoms' spin on one O, it has 6 O at 1.90 to 1.98 Å, where Hf had 7 O at 2.04 to 2.30 Å (of which 1 O is now 2.91 Å away), and lies 0.4 Å off the site.", "The search didn't go past a charge of +1, at which two O are bonded to each other. Such a state can often take a further hole, so a higher charge may be stable."]}, "run_times": ["HSE06 single point, with a search for lower states, in our DFT code (96 atoms): 25 s on one H100.", "HSE06 relaxation, with a search for lower states, in our DFT code (96 atoms): 19 s on one H200.", "HSE06 band edges of the host in our DFT code (12 atoms): 17 s on 16 vCPUs (AMD EPYC).", "HSE06 relaxation of the host's own cell in our DFT code (12 atoms): 60 s on 8 vCPUs (Intel Xeon).", "HSE06 band edges of the host in our DFT code (12 atoms): 54 s on 8 vCPUs (Intel Xeon).", "HSE06 relaxation, with a search for lower states, in our DFT code, 3 runs (96 atoms): 812 to 1,401 s each on 8 vCPUs (AMD EPYC, Intel Xeon).", "DD-RSH-CAM single point, with a search for lower states, in our DFT code (96 atoms): 37 s on one H200.", "DD-RSH-CAM relaxation, with a search for lower states, in our DFT code (96 atoms): 30 s on one H200.", "DD-RSH-CAM band edges of the host in our DFT code (12 atoms): 31 s on 16 vCPUs (AMD EPYC).", "DD-RSH-CAM relaxation of the host's own cell in our DFT code (12 atoms): 119 s on 8 vCPUs (AMD EPYC).", "DD-RSH-CAM band edges of the host in our DFT code (12 atoms): 67 s on 8 vCPUs (AMD EPYC).", "DD-RSH-CAM relaxation, with a search for lower states, in our DFT code, 3 runs (96 atoms): 1,348 to 3,424 s each on 8 vCPUs (AMD EPYC, Intel Xeon).", "HSE06 single point, with a search for lower states, in our DFT code (96 atoms): 661 s on 8 vCPUs (Intel Xeon).", "DD-RSH-CAM single point, with a search for lower states, in our DFT code (96 atoms): 460 s on 8 vCPUs (AMD EPYC).", "HSE06 single point of a reference in our DFT code, 2 runs (1 to 2 atoms): 11 to 61 s each on 8 vCPUs (AMD EPYC).", "r²SCAN single point, with a search for lower states, in our DFT code, 3 runs (96 atoms): 91 to 293 s each on 8 vCPUs (AMD EPYC, Intel Xeon).", "r²SCAN single point of a reference in our DFT code, 2 runs (1 to 2 atoms): 3 to 7 s each on 8 vCPUs (AMD EPYC).", "G₀W₀ of the host in our DFT code (12 atoms): 27 s on 16 vCPUs (AMD EPYC).", "G₀W₀ of a doped supercell in our DFT code, 2 runs (96 atoms): 193 to 198 s each on 16 vCPUs (Intel Xeon)."]}